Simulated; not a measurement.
{"material": "RuAl(110) on Ta-ended TaN(0001) (ε-TaN structure)", "family": "metal films on ceramics with which they would react", "design": {"metal": "RuAl(110)", "substrate": "epsilon-TaN(0001):Ta"}, "interface": "RuAl(110) on Ta-ended TaN(0001) (ε-TaN structure)", "metal_structure": "caesium chloride", "model": "A clean film on a clean face, at 0 K. It is strained to a common cell with at least six of its atoms to a layer, and never to a smaller one or a multiple of that, even where the two lattices match, so it usually meets the face at many different sites. The work of adhesion is the work to part them, or twice the metal's surface energy if that is less. The contact angle follows from it by the Young–Dupré equation.", "method": "r²SCAN+rVV10 with PAW at 450 eV, in the DFT code. The learned potential PET-MAD searched for the face's reconstruction and the film's placing, and DFT relaxed the lowest that it found, with the ceramic's lower half held and the film's outer layers rigid. There is no dipole correction. Each material's crystal and surface energy, and an insulator's band edges, were calculated once beforehand, and aren't among this design's timed runs.", "check_against_measurements": {"summary": "This method failed its check. On 45 pairs that would react, changes in the work of adhesion were 1.3 J/m² from those of liquid drops, mostly read at second hand, where 0.45 was allowed and predicting none gives 0.94. Under half of the large changes had the right sign. The drops' works were divided by 0.78, for temperature. A real drop lies on the products of its reaction, while this film lies on the unreacted crystal. The angle was not scored, and the height and any barrier are unchecked.", "properties": {}}, "warnings": ["This face's ending names its highest atoms, or an ionic crystal's highest cation, which needn't make up its whole outer plane.", "The film is perfectly ordered, and none of its elements is let gather at a face. Its contact angle is only formal."], "work_of_adhesion_J_per_m2": 5.35, "work_to_part_J_per_m2": 5.35, "work_to_part_before_sides_relax_J_per_m2": 5.83, "work_to_part_by_PET_MAD_J_per_m2": 5.12, "given_back_as_sides_relax_J_per_m2": {"film": 0.41, "ceramic": 0.06}, "contact_angle_degrees": 11, "metal_surface_energy_J_per_m2": 2.7, "ceramic_surface_energy_mean_of_both_faces_J_per_m2": 3.96, "first_layer_above_highest_ceramic_atom_angstrom": 2.14, "first_layer_to_nearest_ceramic_atom": {"Al–Ta": {"least_angstrom": 2.61, "mean_angstrom": 2.79, "film_atoms": 11, "film_atoms_near_the_least": 9, "near_means_within_angstrom": 0.35}, "Al–N": {"least_angstrom": 3.72, "mean_angstrom": 3.88, "film_atoms": 11, "film_atoms_near_the_least": 10, "near_means_within_angstrom": 0.35}, "Ru–Ta": {"least_angstrom": 2.43, "mean_angstrom": 2.54, "film_atoms": 11, "film_atoms_near_the_least": 11, "near_means_within_angstrom": 0.35}, "Ru–N": {"least_angstrom": 3.48, "mean_angstrom": 3.66, "film_atoms": 11, "film_atoms_near_the_least": 11, "near_means_within_angstrom": 0.35}}, "in_the_top_angstrom_of_a_cell_of_the_bare_face": "2 Ta", "area_angstrom2": 139.9, "film_principal_strains": [0.0402, -0.0245], "angle_as_laid_between_film_shortest_in_plane_bond_and_face_shortest_repeat_degrees": 0.0, "k_mesh": [5, 1, 1], "crystals": ["TaN is indexed in P-62m, with a = 5.189 Å, c = 2.904 Å, as DFT relaxed it. It started from the Crystallography Open Database's entry 2106407, which PET-MAD relaxed first.", "RuAl is indexed in Pm-3m, with a = 2.977 Å, as DFT relaxed it. It started from the Crystallography Open Database's entry 1527371, which PET-MAD relaxed first."], "structure_relaxed_by_PET_MAD": {"cell_angstrom": [[2.594, 4.494, 0.0], [-23.35, 13.481, 0.0], [0.0, 0.0, 26.66]], "elements": ["Ta", "Ta", "Ta", "Ta", "Ta", "Ta", "N", "N", "N", "N", "N", "N", "N", "N", "N", "N", "N", "N", "N", "N", "N", "N", "N", "N", "Ta", "Ta", "Ta", "Ta", "Ta", "Ta", "Ta", "Ta", "Ta", "Ta", "Ta", "Ta", "Ta", "Ta", "Ta", "Ta", "Ta", "Ta", "N", "N", "N", "N", "N", "N", "N", "N", "N", "N", "N", "N", "N", "N", "N", "N", "N", "N", "Ta", "Ta", "Ta", "Ta", "Ta", "Ta", "Ta", "Ta", "Ta", "Ta", "Ta", "Ta", "Ta", "Ta", "Ta", "Ta", "Ta", "Ta", "N", "N", "N", "N", "N", "N", "N", "N", "N", "N", "N", "N", "N", "N", "N", "N", "N", "N", "Ta", "Ta", "Ta", "Ta", "Ta", "Ta", "Ta", "Ta", "Ta", "Ta", "Ta", "Ta", "Al", "Al", "Al", "Al", "Al", "Al", "Al", "Al", "Al", "Al", "Al", "Ru", "Ru", "Ru", "Ru", "Ru", "Ru", "Ru", "Ru", "Ru", "Ru", "Ru", "Al", "Al", "Al", "Al", "Al", "Al", "Al", "Al", "Al", "Al", "Al", "Ru", "Ru", "Ru", "Ru", "Ru", "Ru", "Ru", "Ru", "Ru", "Ru", "Ru", "Al", "Al", "Al", "Al", "Al", "Al", "Al", "Al", "Al", "Al", "Al", "Ru", "Ru", "Ru", "Ru", "Ru", "Ru", "Ru", "Ru", "Ru", "Ru", "Ru", "Al", "Al", "Al", "Al", "Al", "Al", "Al", "Al", "Al", "Al", "Al", "Ru", "Ru", "Ru", "Ru", "Ru", "Ru", "Ru", "Ru", "Ru", "Ru", "Ru"], "positions_angstrom": [[-12.973, 13.481, 5.5], [-18.162, 13.481, 5.5], [-5.189, 8.987, 5.5], [-10.378, 8.987, 5.5], [2.594, 4.494, 5.5], [-2.595, 4.494, 5.5], [-13.634, 8.987, 5.515], [-16.229, 13.481, 5.515], [-5.851, 4.494, 5.515], [-8.445, 8.987, 5.515], [-21.418, 13.481, 5.515], [-0.662, 4.494, 5.515], [-13.94, 11.807, 5.515], [-19.128, 11.807, 5.515], [-6.156, 7.313, 5.515], [-11.345, 7.313, 5.515], [1.628, 2.819, 5.515], [-3.562, 2.819, 5.515], [-16.534, 10.662, 5.515], [-19.128, 15.155, 5.515], [-8.75, 6.168, 5.515], [-11.345, 10.662, 5.515], [-0.967, 1.674, 5.515], [-3.561, 6.168, 5.515], [-15.567, 11.983, 6.701], [-18.162, 16.477, 6.701], [-7.784, 7.49, 6.701], [-10.378, 11.983, 6.701], [-0.0, 2.996, 6.701], [-2.595, 7.49, 6.701], [-12.973, 10.486, 6.701], [-15.567, 14.979, 6.701], [-5.189, 5.992, 6.701], [-7.784, 10.486, 6.701], [-20.756, 14.979, 6.701], [-0.0, 5.992, 6.701], [-15.567, 8.988, 8.281], [-18.162, 13.481, 8.281], [-7.784, 4.494, 8.281], [-10.378, 8.988, 8.281], [0.0, 0.0, 8.281], [-2.594, 4.494, 8.281], [-13.529, 8.988, 8.281], [-16.124, 13.481, 8.281], [-5.746, 4.494, 8.281], [-8.34, 8.988, 8.281], [-21.313, 13.481, 8.281], [-0.557, 4.494, 8.281], [-13.991, 11.717, 8.281], [-19.18, 11.717, 8.281], [-6.208, 7.223, 8.281], [-11.397, 7.223, 8.281], [1.576, 2.729, 8.281], [-3.613, 2.729, 8.281], [-16.586, 10.752, 8.281], [-19.18, 15.246, 8.281], [-8.802, 6.259, 8.281], [-11.397, 10.752, 8.281], [-1.019, 1.765, 8.281], [-3.613, 6.259, 8.281], [-15.572, 11.992, 9.731], [-20.773, 11.975, 9.717], [-7.773, 7.49, 9.736], [-12.986, 7.485, 9.73], [0.013, 3.012, 9.7], [-5.182, 2.976, 9.725], [-12.987, 10.478, 9.73], [-18.163, 10.5, 9.73], [-5.19, 5.977, 9.726], [-10.368, 5.999, 9.728], [-20.767, 14.97, 9.698], [-2.584, 1.51, 9.718], [-13.0, 13.501, 11.334], [-18.188, 13.494, 11.269], [-5.18, 8.973, 11.314], [-10.361, 8.982, 11.38], [2.579, 4.505, 11.223], [-2.558, 4.466, 11.274], [-13.572, 8.96, 11.227], [-16.15, 13.533, 11.187], [-5.756, 4.428, 11.18], [-8.319, 9.022, 11.208], [-21.363, 13.452, 11.135], [-0.536, 4.542, 11.175], [-13.987, 11.734, 11.186], [-19.227, 11.752, 11.194], [-6.173, 7.21, 11.198], [-11.404, 7.249, 11.174], [1.603, 2.732, 11.159], [-3.592, 2.722, 11.221], [-16.588, 10.784, 11.233], [-19.22, 15.216, 11.151], [-8.761, 6.264, 11.227], [-11.423, 10.705, 11.179], [-0.956, 1.797, 11.148], [-3.601, 6.194, 11.173], [-15.557, 12.116, 12.635], [-18.267, 16.457, 12.635], [-7.692, 7.54, 12.635], [-10.412, 11.92, 12.645], [0.062, 3.061, 12.569], [-2.61, 7.368, 12.599], [-13.024, 10.466, 12.624], [-15.604, 15.089, 12.604], [-5.198, 5.859, 12.632], [-7.733, 10.573, 12.639], [-20.787, 14.91, 12.567], [0.142, 6.025, 12.634], [-9.081, 11.214, 14.993], [-6.203, 11.577, 15.014], [-12.615, 14.823, 14.822], [-9.357, 15.371, 15.016], [-15.662, 14.305, 15.1], [-19.139, 18.174, 14.931], [-16.078, 18.638, 14.737], [-19.763, 22.267, 14.938], [-25.824, 21.627, 15.095], [-22.806, 21.798, 14.738], [-26.252, 25.608, 14.836], [-7.796, 13.465, 14.005], [-7.402, 9.271, 14.768], [-11.259, 17.05, 14.587], [-10.75, 13.172, 14.794], [-14.427, 16.606, 14.72], [-17.876, 20.49, 14.749], [-17.24, 16.32, 14.845], [-21.033, 19.943, 14.774], [-24.465, 23.812, 14.731], [-24.249, 19.625, 14.835], [-27.635, 23.375, 14.573], [-9.292, 13.29, 16.98], [-6.253, 13.646, 16.982], [-12.827, 16.908, 16.955], [-12.357, 12.866, 16.955], [-15.873, 16.519, 17.031], [-19.448, 20.211, 16.974], [-18.937, 16.151, 16.976], [-22.55, 19.78, 16.976], [-26.062, 23.518, 16.957], [-23.012, 23.906, 17.03], [-29.129, 23.065, 16.949], [-7.576, 11.419, 16.991], [-27.843, 25.294, 16.93], [-11.05, 15.131, 16.946], [-7.973, 15.518, 16.994], [-14.094, 14.671, 16.944], [-17.629, 18.399, 16.91], [-14.633, 18.753, 16.95], [-20.742, 17.962, 16.949], [-24.259, 21.672, 16.95], [-21.265, 22.029, 16.915], [-27.387, 21.263, 16.948], [-9.068, 11.224, 19.055], [-6.002, 11.632, 19.055], [-12.606, 14.9, 19.055], [-9.54, 15.309, 19.055], [-15.672, 14.492, 19.055], [-19.21, 18.169, 19.055], [-16.144, 18.577, 19.055], [-19.682, 22.254, 19.055], [-25.814, 21.437, 19.055], [-22.748, 21.845, 19.055], [-26.286, 25.522, 19.055], [-7.771, 13.471, 19.055], [-7.299, 9.385, 19.055], [-11.309, 17.147, 19.055], [-10.837, 13.062, 19.055], [-14.375, 16.739, 19.055], [-17.913, 20.416, 19.055], [-17.441, 16.33, 19.055], [-20.979, 20.007, 19.055], [-24.517, 23.684, 19.055], [-24.045, 19.598, 19.055], [-27.583, 23.275, 19.055], [-9.304, 13.266, 21.16], [-6.238, 13.675, 21.16], [-12.842, 16.943, 21.16], [-12.37, 12.858, 21.16], [-15.908, 16.535, 21.16], [-19.446, 20.211, 21.16], [-18.974, 16.126, 21.16], [-22.512, 19.803, 21.16], [-26.05, 23.48, 21.16], [-22.984, 23.888, 21.16], [-29.116, 23.071, 21.16], [-7.535, 11.428, 21.16], [-27.819, 25.318, 21.16], [-11.073, 15.105, 21.16], [-8.007, 15.513, 21.16], [-14.139, 14.696, 21.16], [-17.677, 18.373, 21.16], [-14.611, 18.782, 21.16], [-20.743, 17.964, 21.16], [-24.281, 21.641, 21.16], [-21.215, 22.05, 21.16], [-27.347, 21.233, 21.16]]}, "structure_relaxed_by_DFT": {"cell_angstrom": [[2.594, 4.494, 0.0], [-23.35, 13.481, 0.0], [0.0, 0.0, 26.66]], "elements": ["Ta", "Ta", "Ta", "Ta", "Ta", "Ta", "N", "N", "N", "N", "N", "N", "N", "N", "N", "N", "N", "N", "N", "N", "N", "N", "N", "N", "Ta", "Ta", "Ta", "Ta", "Ta", "Ta", "Ta", "Ta", "Ta", "Ta", "Ta", "Ta", "Ta", "Ta", "Ta", "Ta", "Ta", "Ta", "N", "N", "N", "N", "N", "N", "N", "N", "N", "N", "N", "N", "N", "N", "N", "N", "N", "N", "Ta", "Ta", "Ta", "Ta", "Ta", "Ta", "Ta", "Ta", "Ta", "Ta", "Ta", "Ta", "Ta", "Ta", "Ta", "Ta", "Ta", "Ta", "N", "N", "N", "N", "N", "N", "N", "N", "N", "N", "N", "N", "N", "N", "N", "N", "N", "N", "Ta", "Ta", "Ta", "Ta", "Ta", "Ta", "Ta", "Ta", "Ta", "Ta", "Ta", "Ta", "Al", "Al", "Al", "Al", "Al", "Al", "Al", "Al", "Al", "Al", "Al", "Ru", "Ru", "Ru", "Ru", "Ru", "Ru", "Ru", "Ru", "Ru", "Ru", "Ru", "Al", "Al", "Al", "Al", "Al", "Al", "Al", "Al", "Al", "Al", "Al", "Ru", "Ru", "Ru", "Ru", "Ru", "Ru", "Ru", "Ru", "Ru", "Ru", "Ru", "Al", "Al", "Al", "Al", "Al", "Al", "Al", "Al", "Al", "Al", "Al", "Ru", "Ru", "Ru", "Ru", "Ru", "Ru", "Ru", "Ru", "Ru", "Ru", "Ru", "Al", "Al", "Al", "Al", "Al", "Al", "Al", "Al", "Al", "Al", "Al", "Ru", "Ru", "Ru", "Ru", "Ru", "Ru", "Ru", "Ru", "Ru", "Ru", "Ru"], "positions_angstrom": [[-12.973, 13.481, 5.5], [-18.162, 13.481, 5.5], [-5.189, 8.987, 5.5], [-10.378, 8.987, 5.5], [2.594, 4.494, 5.5], [-2.595, 4.494, 5.5], [-13.634, 8.987, 5.515], [-16.229, 13.481, 5.515], [-5.851, 4.494, 5.515], [-8.445, 8.987, 5.515], [-21.418, 13.481, 5.515], [-0.662, 4.494, 5.515], [-13.94, 11.807, 5.515], [-19.128, 11.807, 5.515], [-6.156, 7.313, 5.515], [-11.345, 7.313, 5.515], [1.628, 2.819, 5.515], [-3.562, 2.819, 5.515], [-16.534, 10.662, 5.515], [-19.128, 15.155, 5.515], [-8.75, 6.168, 5.515], [-11.345, 10.662, 5.515], [-0.967, 1.674, 5.515], [-3.561, 6.168, 5.515], [-15.567, 11.983, 6.701], [-18.162, 16.477, 6.701], [-7.784, 7.49, 6.701], [-10.378, 11.983, 6.701], [-0.0, 2.996, 6.701], [-2.595, 7.49, 6.701], [-12.973, 10.486, 6.701], [-15.567, 14.979, 6.701], [-5.189, 5.992, 6.701], [-7.784, 10.486, 6.701], [-20.756, 14.979, 6.701], [-0.0, 5.992, 6.701], [-15.567, 8.988, 8.281], [-18.162, 13.481, 8.281], [-7.784, 4.494, 8.281], [-10.378, 8.988, 8.281], [0.0, 0.0, 8.281], [-2.594, 4.494, 8.281], [-13.529, 8.988, 8.281], [-16.124, 13.481, 8.281], [-5.746, 4.494, 8.281], [-8.34, 8.988, 8.281], [-21.313, 13.481, 8.281], [-0.557, 4.494, 8.281], [-13.991, 11.717, 8.281], [-19.18, 11.717, 8.281], [-6.208, 7.223, 8.281], [-11.397, 7.223, 8.281], [1.576, 2.729, 8.281], [-3.613, 2.729, 8.281], [-16.586, 10.752, 8.281], [-19.18, 15.246, 8.281], [-8.802, 6.259, 8.281], [-11.397, 10.752, 8.281], [-1.019, 1.765, 8.281], [-3.613, 6.259, 8.281], [-15.571, 11.99, 9.705], [-20.774, 11.98, 9.7], [-7.774, 7.488, 9.713], [-12.988, 7.481, 9.71], [0.01, 3.018, 9.678], [-5.181, 2.989, 9.704], [-12.986, 10.482, 9.71], [-18.168, 10.498, 9.711], [-5.19, 5.982, 9.698], [-10.37, 5.992, 9.706], [-20.765, 14.975, 9.689], [-2.586, 1.517, 9.693], [-13.0, 13.503, 11.287], [-18.197, 13.504, 11.241], [-5.173, 8.971, 11.273], [-10.373, 8.984, 11.314], [2.557, 4.506, 11.225], [-2.563, 4.484, 11.234], [-13.576, 8.958, 11.188], [-16.158, 13.533, 11.175], [-5.755, 4.446, 11.145], [-8.334, 9.001, 11.181], [-21.376, 13.464, 11.11], [-0.548, 4.557, 11.137], [-13.984, 11.73, 11.145], [-19.22, 11.748, 11.185], [-6.174, 7.218, 11.177], [-11.407, 7.243, 11.16], [1.588, 2.742, 11.136], [-3.594, 2.738, 11.178], [-16.596, 10.778, 11.187], [-19.209, 15.233, 11.151], [-8.781, 6.251, 11.205], [-11.428, 10.712, 11.177], [-0.969, 1.793, 11.102], [-3.591, 6.216, 11.135], [-15.542, 12.08, 12.596], [-18.24, 16.497, 12.62], [-7.74, 7.525, 12.59], [-10.4, 11.931, 12.612], [0.018, 3.073, 12.525], [-2.602, 7.399, 12.57], [-13.04, 10.441, 12.596], [-15.585, 15.091, 12.578], [-5.174, 5.892, 12.59], [-7.785, 10.549, 12.596], [-20.795, 14.914, 12.556], [0.131, 6.061, 12.601], [-9.024, 11.21, 14.941], [-6.17, 11.558, 14.985], [-12.595, 14.805, 14.777], [-9.32, 15.336, 14.98], [-15.609, 14.262, 15.067], [-19.07, 18.161, 14.893], [-16.047, 18.578, 14.638], [-19.686, 22.253, 14.844], [-25.817, 21.587, 15.078], [-22.79, 21.712, 14.681], [-26.125, 25.615, 14.791], [-7.719, 13.476, 14.066], [-7.3, 9.238, 14.69], [-11.223, 17.025, 14.531], [-10.728, 13.144, 14.779], [-14.412, 16.592, 14.666], [-17.756, 20.461, 14.734], [-17.204, 16.249, 14.832], [-20.937, 19.931, 14.716], [-24.424, 23.748, 14.691], [-24.256, 19.559, 14.797], [-27.553, 23.413, 14.539], [-9.223, 13.284, 16.914], [-6.218, 13.629, 16.897], [-12.788, 16.882, 16.897], [-12.34, 12.828, 16.91], [-15.818, 16.487, 16.992], [-19.381, 20.188, 16.922], [-18.909, 16.129, 16.938], [-22.506, 19.746, 16.9], [-26.016, 23.5, 16.897], [-22.978, 23.87, 16.996], [-29.063, 23.07, 16.917], [-7.537, 11.392, 16.936], [-27.787, 25.308, 16.862], [-11.016, 15.092, 16.875], [-7.918, 15.516, 16.932], [-14.052, 14.652, 16.9], [-17.566, 18.359, 16.848], [-14.609, 18.729, 16.887], [-20.703, 17.951, 16.889], [-24.205, 21.627, 16.888], [-21.212, 21.986, 16.843], [-27.349, 21.241, 16.916], [-9.026, 11.202, 18.987], [-5.959, 11.611, 18.987], [-12.564, 14.879, 18.987], [-9.497, 15.288, 18.987], [-15.63, 14.47, 18.987], [-19.168, 18.147, 18.987], [-16.102, 18.556, 18.987], [-19.64, 22.233, 18.987], [-25.772, 21.416, 18.987], [-22.706, 21.824, 18.987], [-26.244, 25.501, 18.987], [-7.728, 13.449, 18.987], [-7.257, 9.364, 18.987], [-11.266, 17.126, 18.987], [-10.794, 13.041, 18.987], [-14.332, 16.717, 18.987], [-17.87, 20.394, 18.987], [-17.399, 16.309, 18.987], [-20.937, 19.986, 18.987], [-24.475, 23.662, 18.987], [-24.003, 19.577, 18.987], [-27.541, 23.254, 18.987], [-9.262, 13.245, 21.092], [-6.195, 13.654, 21.092], [-12.799, 16.922, 21.092], [-12.328, 12.836, 21.092], [-15.866, 16.513, 21.092], [-19.404, 20.19, 21.092], [-18.932, 16.105, 21.092], [-22.47, 19.781, 21.092], [-26.008, 23.458, 21.092], [-22.942, 23.867, 21.092], [-29.074, 23.05, 21.092], [-7.492, 11.407, 21.092], [-27.777, 25.296, 21.092], [-11.03, 15.083, 21.092], [-7.964, 15.492, 21.092], [-14.097, 14.675, 21.092], [-17.635, 18.352, 21.092], [-14.568, 18.76, 21.092], [-20.701, 17.943, 21.092], [-24.239, 21.62, 21.092], [-21.172, 22.028, 21.092], [-27.305, 21.211, 21.092]]}, "notes_on_the_results": {"warnings": ["By PET-MAD's energies of known phases, these two would react, by 0.18 eV an atom. This is their contact before any new phase has grown."]}, "run_times": ["search of a film's placings with PET-MAD (196 atoms): 162 s on 16 vCPUs (AMD EPYC).", "r²SCAN+rVV10 relaxation of a slab, 5 runs (88 to 196 atoms): 105 to 971 s each on 16 vCPUs (AMD EPYC, Intel Xeon)."]}